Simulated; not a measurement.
{"formula": "Ca2Mg(BO3)2", "space_group": "R-3m", "property": "electric field gradients and quadrupole couplings", "method": {"name": "r²SCAN", "program": "dft", "known_error": "In our tests on 74 crystals, 83 quadrupole couplings of various elements lay typically 10% from the measured ones, and within 25% four times in five, though small ones can be far off."}, "notes": ["The gradients are for atoms at rest. Vzz is the tensor's principal value of largest size. A coupling is the size of eQVzz/h, for the isotope's tabulated quadrupole moment Q (Stone, IAEA, INDC(NDS)-0833, 2021).", "The remaining notes are on the crystal's structure and ground state.", "The gap in r²SCAN is typically 20 to 30% too narrow, by our tests."], "caution": "The crystal's structure or ground state is in some doubt; see the notes after the results.", "values": {"sites": {"Ca": {"Vzz_1e21_V_per_m2": 2.67, "asymmetry": 0.0, "isotope": "43Ca", "quadrupole_coupling_size_MHz": 2.64, "highest_NQR_line_MHz": 0.565}, "Mg": {"Vzz_1e21_V_per_m2": -0.7, "asymmetry": 0.0, "isotope": "25Mg", "quadrupole_coupling_size_MHz": 3.37, "highest_NQR_line_MHz": 1.01}, "B": {"Vzz_1e21_V_per_m2": 2.84, "asymmetry": 0.0, "Vzz_axis": "along c", "isotope": "11B", "quadrupole_coupling_size_MHz": 2.78, "highest_NQR_line_MHz": 1.39}, "O": {"Vzz_1e21_V_per_m2": -5.01, "asymmetry": 0.74, "isotope": "17O", "quadrupole_coupling_size_MHz": 3.1, "highest_NQR_line_MHz": 0.856}}}, "structure": {"cell": {"a": 5.052, "c": 15.736}, "sites": [["Ca", "6c", 0, 0, 0.2125], ["Mg", "3a", 0, 0, 0], ["B", "6c", 0, 0, 0.4172], ["O", "18h", 0.1567, 0.8433, 0.5819]], "relaxed_in": "r²SCAN", "starting_structure": "a calculated one from the Open Quantum Materials Database"}, "ground_state": {"method": "r²SCAN", "program": "dft", "energy_above_hull_meV_per_atom": 55, "magnetic_order": "none"}, "notes_on_the_results": {"notes": ["By Löwdin's projections, B's p orbital along the axis of Vzz holds 0.55 electrons, and the two across it 0.66 each on average. These counts move charge from anions to cations, so they compare only between sites with like neighbours, and to about 0.03 electron. In our tests an imbalance of under 0.2 electron followed the gradient poorly.", "The remaining notes are on the crystal's structure and ground state.", "Another structure of this formula, one from OQMD in space group C2/m, lies 48 meV per atom below the crystal."]}, "run_times": {"this_property": ["r²SCAN single point with electric field gradients (11 atoms, 432 k-points): 6 s on 4 vCPUs (AMD EPYC).", "r²SCAN single point (11 atoms, 432 k-points): 9 s on 4 vCPUs (AMD EPYC).", "Together these used 60 vCPU-seconds."]}}